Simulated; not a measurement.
{"formula": "RuPdZnSn", "space_group": "Pmmm", "property": "relaxed structure and formation energy", "method": {"name": "r²SCAN", "program": "dft", "known_error": "On alloys and other crystals with few anions or none in our tests, it missed measured formation enthalpies by 0.05 eV per atom and volumes by 1.5% on average. Its competing phases and elements may have used any of our builds. Put on one zero, their energies agreed within 0.13 meV per atom in nine of ten, but about one magnetic run in fifty ended in another state."}, "notes": ["A learned potential took the relaxation's first steps, and DFT finished it. No distortion of lower symmetry was looked for, except any that an order of spins or orbitals brings, so the crystal may be unstable against one.", "The values with spin–orbit coupling rest on a further run, with no atom moved. All the others leave it out.", "The hull is built from a list of measured and predicted phases of these elements, in the same method. Most of those were relaxed by a learned potential and then loosely by DFT, which in a few left the potential's cell as it was.", "In our tests the cohesive energies of 22 transition metals missed by 0.4 eV per atom on average, and a compound carries its elements' errors in proportion.", "The states at the Fermi level are averaged over about 0.1 eV.", "Our list of phases has no other structure of this formula, so none was compared.", "r²SCAN puts grey tin, the reference for Sn, about 0.1 eV per atom too far below white tin, the metal (against the real difference in Mehl et al., arXiv:2010.07168). So a metal's formation energy can be about 0.1 eV too high for each Sn atom, as our fit to measured intermetallics also finds, with a wide scatter. That changes its energy above the hull only where elemental Sn is a competing phase."], "structure": {"cell": {"a": 3.199, "b": 4.333, "c": 4.434}, "sites": [["Ru", "1a", 0, 0, 0], ["Pd", "1g", 0, 0.5, 0.5], ["Zn", "1d", 0.5, 0, 0.5], ["Sn", "1f", 0.5, 0.5, 0]], "relaxed_in": "r²SCAN", "before_relaxation": {"source": "a calculated one from the Alexandria database", "space_group": "Pmmm", "cell": {"a": 3.23, "b": 4.376, "c": 4.481}, "sites": [["Ru", "1a", 0, 0, 0], ["Pd", "1g", 0, 0.5, 0.5], ["Zn", "1d", 0.5, 0, 0.5], ["Sn", "1f", 0.5, 0.5, 0]]}}, "values": {"formation_energy_eV_per_atom": -0.275, "energy_above_hull_meV_per_atom": 86, "cohesive_energy_eV_per_atom": 4.06, "band_gap_eV": 0.0, "states_at_fermi_level_per_eV_per_atom": 0.38, "unenhanced_sommerfeld_coefficient_mJ_per_K2_per_mol_of_atoms": 0.89, "density_g_per_cm3": 10.58, "volume_Å3_per_atom": 15.36, "magnetic_order": "none", "formation_energy_with_spin_orbit_eV_per_atom": -0.271, "band_gap_with_spin_orbit_eV": 0.0, "states_at_fermi_level_with_spin_orbit_per_eV_per_atom": 0.38, "dimensions_of_bonding": 3, "is_polar": false, "nearest_neighbours_Å": {"Pd–Zn": 2.69, "Ru–Sn": 2.69}, "neighbours": {"Ru": "4 Sn at 2.69 Å, 4 Zn at 2.73 Å, 4 Pd at 3.10 Å and 2 Ru at 3.20 Å", "Pd": "4 Zn at 2.69 Å, 4 Sn at 2.73 Å and 4 Ru at 3.10 Å", "Zn": "4 Pd at 2.69 Å, 4 Ru at 2.73 Å and 4 Sn at 3.10 Å", "Sn": "4 Ru at 2.69 Å, 4 Pd at 2.73 Å and 4 Zn at 3.10 Å"}, "shortest_distances_of_other_pairs_Å": {"Pd–Pd": 3.2, "Zn–Zn": 3.2, "Sn–Sn": 3.2}, "lowest_mixture_of_other_formulas": [{"formula": "PdZn", "space_group": "P4/mmm", "share_of_atoms": 0.5, "formation_energy_eV_per_atom": -0.596, "structure_is_from": "the Materials Project"}, {"formula": "Ru2Sn3", "space_group": "P-4c2", "share_of_atoms": 0.417, "formation_energy_eV_per_atom": -0.151, "structure_is_from": "the Materials Project"}, {"formula": "Ru", "share_of_atoms": 0.083}], "energy_above_that_mixture_meV_per_atom": 86}, "notes_on_the_results": {"notes": ["The formation energy is relative to hcp Ru, fcc Pd (ferromagnetic in r²SCAN, unlike the real metal; the moments lower that metal by about 10 meV per Pd atom), hcp Zn and grey Sn.", "No lower state came from starting with parallel or opposed spins. The first, coarse run had moments, which died in the relaxation."]}, "run_times": {"relaxation_and_ground_state": ["The learned potential PET-MAD, first guess at the structure, which DFT may not use (4 atoms): 14 s on 4 vCPUs (AMD EPYC).", "r²SCAN single point, 11 runs: from 5 s (4 atoms, 512 k-points, light settings) to 28 s (8 atoms, 256 k-points, spin-polarised, light settings) on 4 vCPUs, summing to 2.3 min.", "r²SCAN relaxation, 3 runs (4 atoms): from 10 s (576 k-points, spin-polarised, 6 steps) to 13 s (3,300 k-points, 5 steps) on 16 vCPUs, summing to 33 s.", "r²SCAN single point with band energies (4 atoms, 756 k-points, bands at 558 k-points): 21 s on 4 vCPUs (Intel Xeon).", "r²SCAN single point with density of states (4 atoms, 2,662 k-points): 48 s on 4 vCPUs (Intel Xeon).", "r²SCAN+SOC single point with density of states (4 atoms, 2,662 k-points): 14 s on 16 vCPUs (AMD EPYC).", "Together these used 27 vCPU-minutes."]}}